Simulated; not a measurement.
{"formula": "SrCrTcO6", "space_group": "P312", "property": "relaxed structure and formation energy", "method": {"name": "r²SCAN", "program": "dft", "known_error": "On oxides and halides in our tests, it missed measured formation enthalpies by 0.07 eV per atom and volumes by 1% on average. Its competing phases and elements may have used any of our builds. Put on one zero, their energies agreed within 0.13 meV per atom in nine of ten, but about one magnetic run in fifty ended in another state."}, "notes": ["A learned potential took the relaxation's first steps, and DFT finished it. No distortion of lower symmetry was looked for, except any that an order of spins or orbitals brings, so the crystal may be unstable against one.", "The hull is built from a list of measured and predicted phases of these elements, in the same method. Most of those were relaxed by a learned potential and then loosely by DFT, which in a few left the potential's cell as it was.", "In our tests the cohesive energies of 22 transition metals missed by 0.4 eV per atom on average, and a compound carries its elements' errors in proportion.", "The density takes Tc's mass number as 98.", "Our list of phases has no other structure of this formula, so none was compared.", "Technetium has no stable isotope, so this crystal is radioactive.", "Without a U, r²SCAN can turn an insulating oxide or halide with moments into a metal.", "r²SCAN can give a metal moments that are too large, or that the real one lacks, and can choose the wrong order."], "caution": "Some of these results are doubtful; see the notes after them.", "structure": {"cell": {"a": 5.11, "c": 5.279}, "sites": [["Sr", "1a", 0, 0, 0], ["Cr", "1d", "1/3", "2/3", 0.5], ["Tc", "1f", "2/3", "1/3", 0.5], ["O", "6l", 0.3878, 0.0053, 0.6994]], "relaxed_in": "r²SCAN", "before_relaxation": {"source": "a calculated one from the Alexandria database", "space_group": "P312", "cell": {"a": 5.212, "c": 5.343}, "sites": [["Sr", "1a", 0, 0, 0], ["Cr", "1d", "1/3", "2/3", 0.5], ["Tc", "1f", "2/3", "1/3", 0.5], ["O", "6l", 0.3886, 0.0124, 0.7012]]}}, "values": {"formation_energy_eV_per_atom": -2.176, "energy_above_hull_meV_per_atom": 93, "cohesive_energy_eV_per_atom": 5.35, "band_gap_eV": 0.0, "states_at_fermi_level_per_eV_per_atom": 0.09, "unenhanced_sommerfeld_coefficient_mJ_per_K2_per_mol_of_atoms": 0.2, "density_g_per_cm3": 4.64, "volume_Å3_per_atom": 13.27, "magnetic_order": "ferromagnetic", "kind_of_order_is_decided_in_this_method": false, "net_moment_μB_per_formula_unit": 3.0, "dimensions_of_bonding": 3, "is_polar": false, "nearest_neighbours_Å": {"Tc–O": 1.89, "Cr–O": 1.92, "Sr–O": 2.53}, "neighbours": {"Sr": "6 O at 2.53 Å [SrO₆ octahedron, angles 85 to 96°]", "Cr": "6 O at 1.92 Å [CrO₆ octahedron, angles 78 to 98°]", "Tc": "6 O at 1.89 Å [TcO₆ octahedron, angles 79 to 98°]", "O": "1 Tc at 1.89 Å, 1 Cr at 1.92 Å (Tc–O–Cr 101°) and 1 Sr at 2.53 Å"}, "shortest_distances_of_other_pairs_Å": {"Cr–Tc": 2.95, "Sr–Cr": 3.96, "Sr–Tc": 3.96}, "lowest_mixture_of_other_formulas": [{"formula": "SrTcO4", "space_group": "I4_1/a", "share_of_atoms": 0.4, "formation_energy_eV_per_atom": -2.267, "structure_is_from": "OQMD"}, {"formula": "SrTc2O8", "space_group": "R-3", "share_of_atoms": 0.244, "formation_energy_eV_per_atom": -1.967, "structure_is_from": "Alexandria"}, {"formula": "Cr2O3", "space_group": "R-3c", "share_of_atoms": 0.222, "formation_energy_eV_per_atom": -2.435, "structure_is_from": "the Materials Project"}, {"formula": "SrCrO4", "space_group": "P2_1/c", "share_of_atoms": 0.133, "formation_energy_eV_per_atom": -2.553, "structure_is_from": "the Materials Project"}], "energy_above_that_mixture_meV_per_atom": 93}, "notes_on_the_results": {"notes": ["The states at the Fermi level are averaged over about 0.1 eV. Its bands overlap so little that this average may be what gives it most of them, so they and the Sommerfeld coefficient are only rough.", "Through its 6 O, Sr shares corners with 6 Cr and 6 Tc. Through its 6 O, Cr shares edges with 3 Tc, and corners with 6 Sr. Through its 6 O, Tc shares edges with 3 Cr, and corners with 6 Sr.", "The formation energy is relative to fcc Sr (ferromagnetic in r²SCAN, unlike the real metal; the moments lower that metal by about 8 meV per Sr atom), antiferromagnetic bcc Cr, hcp Tc and O₂ molecules.", "The magnetic order is undecided, since the lowest states are too close to rank with confidence.", "The Cr and Tc ions lie on a symmetry axis and, by a rough count from the net moment, may have their d level partly filled, and no run started from a Jahn–Teller distortion that alternates from ion to ion. So r²SCAN could have missed a gap that needs such a distortion, or an order of the orbitals or charges.", "It has no gap, as the valence and conduction bands overlap, by at least 0.04 eV."]}, "run_times": {"relaxation_and_ground_state": ["The learned potential PET-OMat, first guess at the structure, which DFT may not use (9 atoms): 6 s on 4 vCPUs (AMD EPYC).", "r²SCAN single point, 10 runs: from 10 s (9 atoms, 7×7×7 k-mesh, light settings) to 26 s (9 atoms, 384 k-points, spin-polarised, light settings) on 4 vCPUs (Intel Xeon), summing to 3.0 min.", "r²SCAN single point, 10 runs (spin-polarised): from 8 s (9 atoms, 10×10×10 k-mesh) to 30 s (18 atoms, 192 k-points, light settings) on 16 vCPUs, summing to 2.8 min.", "r²SCAN relaxation, 4 runs: from 9 s (9 atoms, 448 k-points, spin-polarised, 2 steps) to 22 s (9 atoms, 6×6×6 k-mesh, spin-polarised, 6 steps) on 16 vCPUs (Intel Xeon), summing to 68 s.", "r²SCAN single point (18 atoms, 196 k-points, spin-polarised, light settings): 24 s on 16 vCPUs (Intel Xeon).", "r²SCAN single point with band energies, 5 runs (9 atoms, 10×10×10 k-mesh, spin-polarised): from 9 s (bands at 15 k-points) to 58 s (bands at 749 k-points) on 16 vCPUs, summing to 2.5 min.", "Together these used 2.0 vCPU-hours."]}}